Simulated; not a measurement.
{"formula": "NbPd5Al", "space_group": "P4/mmm", "property": "electric field gradients and quadrupole couplings", "method": {"name": "r²SCAN", "program": "our DFT code", "known_error": "In our tests on 74 crystals, none a known magnet or with a U, 83 quadrupole couplings lay typically 10% from the measured ones, but small ones can be far off, and in four salts with nearly degenerate d orbitals Fe's Mössbauer splittings were mostly 1.6 to 3 times too large."}, "notes": ["The gradients are for atoms at rest. Vzz is the tensor's principal value of largest size. A coupling is the size of eQVzz/h, for the isotope's tabulated quadrupole moment Q (Stone, IAEA, INDC(NDS)-0833, 2021). A site's number counts its element's sites in the structure's order.", "The gradients are those of the magnetic state, whose order, uneven filling of the orbitals or slight distortion can give a site a gradient or an asymmetry that the structure's symmetry forbids. Where it makes a site's atoms differ, the largest is given. An NQR line leaves out the hyperfine field of that order, which would split it."], "caution": "Some of these results are doubtful; see the notes after them.", "values": {"sites": {"Nb": {"Vzz_1e21_V_per_m2": 2.73, "asymmetry": 0.0, "isotope": "93Nb", "quadrupole_coupling_size_MHz": 21.1, "highest_NQR_line_MHz": 3.52}, "Pd1": {"Vzz_1e21_V_per_m2": -6.56, "asymmetry": 0.0, "isotope": "105Pd", "quadrupole_coupling_size_MHz": 105, "highest_NQR_line_MHz": 31.4}, "Pd2": {"Vzz_1e21_V_per_m2": -6.68, "asymmetry": 0.05, "isotope": "105Pd", "quadrupole_coupling_size_MHz": 107, "highest_NQR_line_MHz": 32.0}, "Al": {"Vzz_1e21_V_per_m2": -0.28, "asymmetry": 0.0, "Vzz_axis": "along c", "isotope": "27Al", "quadrupole_coupling_size_MHz": 0.992, "highest_NQR_line_MHz": 0.298}}}, "structure": {"cell": {"a": 3.981, "c": 6.878}, "sites": [["Nb", "1a", 0, 0, 0], ["Pd", "1c", 0.5, 0.5, 0], ["Pd", "4i", 0, 0.5, 0.2801], ["Al", "1d", 0.5, 0.5, 0.5]], "relaxed_in": "r²SCAN", "starting_structure": "a calculated one from the Alexandria database"}, "ground_state": {"method": "r²SCAN", "program": "our DFT code", "energy_above_hull_meV_per_atom": 57, "magnetic_order": "ferromagnetic", "kind_of_order_is_decided_in_this_method": false}, "notes_on_the_results": {"notes": ["By Löwdin's projections, Al's p orbital along the axis of Vzz holds 0.79 electrons, and the two across it 0.76 each on average. These counts move charge from anions to cations, so they compare only between sites with like neighbours, and to about 0.03 electron. In our tests an imbalance of under 0.2 electron followed the gradient poorly.", "The gradient at Pd1 and Pd2 is what is left of large parts that cancel. In our repeats of gradients over 0.3 × 10²¹ V/m² that passed our other checks, our DFT code's and VASP's sizes differed by over a quarter at 3 of 36 sites of Pd and 12 of 55 of Pt.", "At Nb, Pd1 and Pd2, a coarser mesh of k-points may change the gradient by up to a quarter, or by 0.04 × 10²¹ V/m² where it is small.", "The remaining notes are on the crystal's structure and ground state.", "The magnetic order is undecided, since the lowest states are too close to rank with confidence. DFT often gives a metal weak moments that the real one lacks, so this one's may not be real."]}, "run_times": {"this_property": ["Our DFT code, r²SCAN single point with electric field gradients, 2 runs (7 atoms, spin-polarised): 36 s (1,690 k-points) and 50 s (3,600 k-points) on 16 vCPUs (AMD EPYC).", "Our DFT code, r²SCAN single point (7 atoms, 784 k-points, spin-polarised): 62 s on 4 vCPUs (AMD EPYC).", "Together these used 27 vCPU-minutes."]}}